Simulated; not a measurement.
{"step": "Al(CH3)2Cl2* + Rh(CO)2* → Rh(CH3)(CO)2* + Al(CH3)Cl2*", "face": "RhAl(110)", "about": "Part of a network of reactions for the thermal atomic layer deposition of RhAl on itself. The slab was cut from the crystal at rev-vdW-DF2's lattice (a = 2.990 Å), and is 6.4 Å thick, with its lowest 50% of atoms held and Al and Rh outermost. In rev-vdW-DF2 it had the lowest surface energy of 8 endings of 5 low-index faces that aren't polar, each in its smallest cell, at chemical potentials midway between those of the film's equilibria with its two neighbouring solids. In rev-vdW-DF2's tests of this slab with Cl, CO and an adatom, a finer k-mesh than the energies' moved an energy of adsorption by up to 0.04 eV (2.3%), a wider cell (where the site was the same) by 0.009 eV (0.5%), and more held layers by 0.06 eV (3.7%), where the percentages are of those energies' mean size.", "method": "Plane-wave PAW DFT in our DFT code. rev-vdW-DF2 made the structures and vibrations, from starts that learned potentials proposed, and r²SCAN+rVV10, optB88-vdW and RPBE are single points on those structures. optB88-vdW is close kin to rev-vdW-DF2, so their agreement shows little, and RPBE has no dispersion, so it binds large fragments too weakly. A star marks what is adsorbed. Each fragment is alone in its cell on a clean face, where a film that grows is crowded and rough. Energies are electronic, with no zero-point energy unless they say so. The slab is Al56Rh56, with its lowest 56 atoms held, in a cell of 1.77 nm² by 25 Å, with a dipole correction. Its k-mesh is 2×2 shifted for structures and 2×2 shifted for energies, which are extrapolated from a Gaussian smearing of 0.2 eV. Each energy had a search for lower electronic states. rev-vdW-DF2's also tested for a magnet, and the other methods have spin only where it found one. Wavenumbers are with the slab held still, so by the reduced mass the stretch of a bond to one of its atoms is too low, by up to about half where that atom is much the lighter. Reactants and products are each at their lowest found, and apart, from runs that aren't among those timed here. Atoms count as bonded within 1.22 times the sum of their covalent radii plus 0.1 Å, and hollows of different stacking aren't told apart.", "search": "The learned potential PET-MAD began 18 scans and 40 guesses with the bonds half made, and refined the lowest, which it also tried at 24 other places. Another learned potential climbed from 32 copies of the lowest tops. DFT tried 2 of the lowest paths, and a lower one may exist. Moves between sites and conformers are taken to be faster than the step. One calculator jumped between all these structures, which is the likely cause of any warning on its trajectory's energy.", "known_errors": ["Against 15 barriers of small molecules on Ru, Rh, Ir and NiAl, derived from measurements (three are those of functionals that match molecular beams, one of them RPBE), the mean absolute error was 0.41 eV (46% of the mean size) in rev-vdW-DF2, 0.50 (55%) in r²SCAN+rVV10, 0.35 (39%) in optB88-vdW and 0.16 (18%) in RPBE. On average rev-vdW-DF2 put the 7 from the gas 0.56 eV (77%) too low, the 5 splittings on the surface 0.29 eV (31%) too low and the 3 recombinations 0.28 eV (22%) too high. In rev-vdW-DF2, 29 differences between them of over 0.2 eV (0.87 on average) were 58% off, and 86% had the right sign. So rev-vdW-DF2 missed our pass mark (0.2 eV and 25%, with differences under 50% off and 85% right in sign). RPBE met it. Trends between faces are barely tested. No measured case had a halogen, a precursor or a large ligand, or was on Mo or a silicide.", "In all 26 whole reactions that were checked against tabulated enthalpies (of metal halides, carbonyls and RuO₄), all four methods put the way from the gaseous precursor to the film too far uphill, by a mean 1.6 to 1.9 eV a molecule (47% to 57% of the mean size). Their spread doesn't show this error, and how it's shared among the steps is unknown.", "A random 162 steps were searched again on PET-MAD alone, about three times as hard and from another seed. In rev-vdW-DF2 its top was over 0.1 eV lower (about 14% of a typical barrier) in 24, and that much higher in 11. Only 10 of the lower ones were converged saddles that lead to the products, and those were at most 0.5 eV lower.", "As a test of the program alone, VASP made r²SCAN+rVV10 single points on the same structures for 1099 steps of smaller fragments without spin. Its barriers differed from our DFT code's by a mean 0.004 eV (0.6% of their mean size), and by at most 0.03."], "outcome": "The top is a saddle that was converged on DFT's forces, with a negative curvature along its mode. DFT relaxations from its two sides gave the structures before and after it. Those could stop at 0.05 eV/Å, so either may be a shelf and no true minimum. It's the highest point of a path of several stages, not all of which DFT followed. The saddle's mode hardly changes the reacting Al–C or C–Rh distance, so it's mainly another motion, such as a turn, a slide or an approach to the slab.", "top_above_the_reactants_eV": {"rev-vdW-DF2": 0.78, "r²SCAN+rVV10": 0.77, "optB88-vdW": 0.8, "RPBE": 0.94, "range": "0.17 eV, 21% of their mean size (0.03 eV without RPBE)"}, "reaction_energy_eV": {"rev-vdW-DF2": -0.13, "r²SCAN+rVV10": -0.12, "optB88-vdW": -0.03, "RPBE": 0.05, "range": "0.18 eV, of values near zero (0.10 eV without RPBE)", "signs": "differ, but only by RPBE's"}, "rates": {"about": "By transition-state theory, at kT/h over the highest in free energy of the top and the two sides, with no tunnelling, diffusion or count of equivalent paths. Where two fragments meet, a constant is per site, and is to be multiplied by both coverages. The adsorbate's atoms vibrate harmonically on a rigid slab, with imaginary modes and those under 50 cm⁻¹ raised to that, which understates the entropy of what is loosely bound.", "°C": [200, 300, 400], "forward": {"rev-vdW-DF2_zero_point_change_to_the_top_eV": 0.03, "rev-vdW-DF2_prefactor_over_the_top_at_300_°C_per_s": "1.3e+11", "log10_rate_constant_per_s": {"rev-vdW-DF2": [2.5, 4.0, 5.0], "r²SCAN+rVV10": [2.6, 4.0, 5.0], "optB88-vdW": [2.3, 3.8, 4.8], "RPBE": [0.8, 2.5, 3.8], "range": [1.8, 1.5, 1.2], "range_without_RPBE": [0.3, 0.2, 0.2]}}, "backward": {"rev-vdW-DF2_zero_point_change_to_the_top_eV": 0.01, "rev-vdW-DF2_prefactor_over_the_top_at_300_°C_per_s": "1.2e+11", "log10_rate_constant_per_s": {"rev-vdW-DF2": [1.3, 3.0, 4.2], "r²SCAN+rVV10": [1.5, 3.1, 4.3], "optB88-vdW": [2.2, 3.7, 4.8], "RPBE": [1.6, 3.2, 4.3], "range": [0.9, 0.7, 0.6], "range_without_RPBE": [0.9, 0.7, 0.6]}}}, "in_rev-vdW-DF2": {"apart": {"Al(CH3)2Cl2*": "Cl to 1 Rh (×2)", "Rh(CO)2*": "Rh to 2 Al and 2 Rh; C to 1 Rh (×2)", "Al(CH3)Cl2*": "Al to 1 Al and 1 Rh; Cl to 1 Rh; Cl to 1 Al and 1 Rh", "Rh(CH3)(CO)2*": "Rh to 2 Al and 2 Rh; C to 1 Rh (×2)"}, "along_the_path": {"before": {"eV_against_the_top_on_the_structures_mesh": -0.66, "parting_Al1–C6_Å": 1.97, "forming_C6–Rh12_Å": 2.87, "bonded": "Cl to 1 Al; Cl to 1 Rh; Rh to 2 Al and 2 Rh; C to 1 Rh (×2)"}, "top": {"eV_against_the_top_on_the_structures_mesh": 0.0, "parting_Al1–C6_Å": 2.33, "forming_C6–Rh12_Å": 2.14, "bonded": "Cl to 1 Rh; Rh to 2 Al and 2 Rh; C to 1 Rh (×2)"}, "after": {"eV_against_the_top_on_the_structures_mesh": -0.89, "parting_Al1–C6_Å": 2.17, "forming_C6–Rh12_Å": 2.21, "bonded": "Cl to 1 Rh (×2); Rh to 2 Al and 2 Rh; C to 1 Rh (×2)"}}, "at_the_top": {"bonds_to_the_slab_Å": {"Cl11–Rh(s)": [2.63], "Rh12–Al(s)": [2.37, 2.5], "Rh12–Rh(s)": [2.8, 2.8], "C13–Rh(s)": [2.07], "C15–Rh(s)": [2.09]}, "own_bonds_Å": {"Al1–C2": 1.94, "Al1–C6": 2.33, "Al1–H7": 2.03, "Al1–H9": 1.99, "Al1–Cl10": 2.17, "Al1–Cl11": 2.2, "C6–Rh12": 2.14, "Rh12–C13": 2.02, "C13–O14": 1.18, "Rh12–C15": 2.01, "C15–O16": 1.18}, "bader_charge_e": -1.36, "bader_charges_e": {"Al1": 2.32, "C2": -0.73, "C6": -0.33, "Cl10": -0.81, "Cl11": -0.75, "Rh12": -0.44, "C13": 0.81, "O14": -1.11, "C15": 0.81, "O16": -1.11}, "work_function_eV": {"clean": 5.02, "with_it": 4.82}, "d_band_centre_of_the_bonded_atoms_when_clean_eV": -1.62, "largest_move_of_a_slab_atom_Å": 0.15, "wavenumbers_cm-1": "63i 34 47 50 64 74 82 99 106 112 115 148 154 172 174 199 207 227 254 324 359 361 378 400 426 429 436 473 477 502 660 670 676 889 995 1192 1401 1402 1435 1442 1796 1824 2805 2933 2943 3004 3020 3024", "structure_Å": "Al1 0.00 0.00 3.86; C2 -0.13 -0.55 5.71; H3 -0.52 0.26 6.34; H4 0.85 -0.85 6.11; H5 -0.81 -1.41 5.81; C6 1.45 1.81 3.68; H7 1.86 0.81 3.93; H8 1.77 2.46 4.51; H9 0.34 1.95 3.64; Cl10 -1.80 0.66 2.83; Cl11 1.00 -1.42 2.51; Rh12 2.16 2.39 1.74; C13 3.51 0.90 2.01; O14 4.07 0.37 2.90; C15 1.04 4.02 2.04; O16 0.57 4.66 2.92; Rh(s) 1.00 -1.05 -0.10; Al(s) 0.94 1.52 -0.10; Al(s) 3.55 3.38 -0.08; Rh(s) 1.01 4.21 -0.04; Rh(s) 3.52 0.71 -0.05"}}, "notes": ["Whatever has over nine atoms other than H is in a wider cell than the rest. Each energy is taken against its own cell's clean slab."], "run_times": ["a search for a fragment's poses with the learned potential PET-MAD (123 atoms): 936 s on 16 vCPUs (AMD EPYC).", "a search for a step's saddles with the learned potential PET-MAD (128 atoms): 2,838 s on 16 vCPUs (AMD EPYC).", "rev-vdW-DF2 search for a saddle and its ends in our DFT code, with the learned potential PET-MAD choosing the steps, 2 runs (128 atoms): 1,000 to 3,708 s each on 16 vCPUs (AMD EPYC, Intel Xeon).", "rev-vdW-DF2 relaxation of a slab in our DFT code (112 atoms): 67 s on 16 vCPUs (AMD EPYC).", "rev-vdW-DF2 single point on a slab in our DFT code, with a search for lower electronic states, 3 runs (112 to 128 atoms): 44 to 834 s each on 16 vCPUs (AMD EPYC, Intel Xeon).", "r²SCAN+rVV10 single point on a slab in our DFT code, with a search for lower electronic states, 2 runs (112 to 128 atoms): 207 to 212 s each on 16 vCPUs (AMD EPYC).", "optB88-vdW single point on a slab in our DFT code, with a search for lower electronic states, 2 runs (112 to 128 atoms): 58 to 69 s each on 16 vCPUs (AMD EPYC, Intel Xeon).", "RPBE single point on a slab in our DFT code, with a search for lower electronic states, 2 runs (112 to 128 atoms): 45 to 59 s each on 16 vCPUs (AMD EPYC, Intel Xeon).", "searches for saddles and their ends with a learned potential, and not DFT (128 atoms): 17 s on one shared H100.", "rev-vdW-DF2 force constants of an adsorbate by finite differences in our DFT code, 3 runs (128 atoms): 910 to 1,861 s each on 16 vCPUs (AMD EPYC)."]}